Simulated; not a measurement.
{"formula": "CaSb2O6", "space_group": "P-31m", "property": "self-trapping of a carrier as a small polaron", "of": {"carrier": "electron"}, "method": {"name": "r²SCAN supercell at one k-point, searched from several distortions in PBEsol, with the carrier's self-interaction avoided by taking its energy from an orbital of the distorted, neutral cell and its forces from a run with a twentieth of it, and corrected for the cell's size", "program": "VASP 6.6.1, with our DFT code for the permittivities, and pydefect 0.10.1 for the correction", "known_error": "In 34 cases in oxides and halides, of which only three were free holes, it agreed with measurement on whether a carrier traps itself."}, "notes": ["A starting distortion around a single atom was calculated for Sb, and for no other element.", "The values leave out spin–orbit coupling.", "The remaining notes are on the crystal's structure and ground state.", "The gap in r²SCAN is typically 20 to 30% too narrow, by our tests."], "structure": {"cell": {"a": 5.257, "c": 5.032}, "sites": [["Ca", "1a", 0, 0, 0], ["Sb", "2d", "1/3", "2/3", 0.5], ["O", "6k", 0.3682, 0, 0.2832]], "relaxed_in": "r²SCAN", "starting_structure": "a measured one from the Crystallography Open Database"}, "values": {"trapping_energy_eV": 0.0}, "ground_state": {"method": "r²SCAN", "program": "our DFT code", "energy_above_hull_meV_per_atom": 0, "magnetic_order": "none"}, "notes_on_the_results": {"notes": ["The supercell has 72 atoms, and its images lie 10.1 Å apart. In that cell, at one mean-value k-point, away from Γ, VASP relaxed two starting distortions with PBEsol, and then with r²SCAN the lowest that stayed localised and the likeliest that didn't. In r²SCAN, at that k-point, the undistorted cell's lowest empty orbital is 62% on O and 35% on Sb, counting only what lies within spheres about the atoms, which would miss much of it if it is s-like. The electron's level is the energy of the lowest empty orbital of the distorted, neutral cell.", "A localised electron is only metastable, and costs 0.25 eV more than a free one at the conduction-band bottom. So the trapping energy is given as 0. Its level lies 0.97 eV below that edge, and the distortion costs 1.22 eV.", "29% of its orbital is on one Sb, with 53% in all on six O nearby. The Sb's 6 bonds to O, of 1.99 Å, lengthen by 0.11 Å.", "These energies already include pydefect's correction for the cell's small size, mostly for the ions' polarisation beyond it. It lowers the electron's energy by 0.36 eV and deepens its level by 0.74 eV, but those parts depend on the supercell, and only the totals belong to the crystal. The correction uses a high-frequency permittivity of 2.9 to 3.6 by axis, and a static permittivity of 7.1 to 9.8 by axis."]}, "run_times": {"this_property": ["Our DFT code, r²SCAN single point (9 atoms, 96 k-points): 4 s on 4 vCPUs (AMD EPYC).", "Our DFT code, r²SCAN DFPT Γ-point phonons, permittivity and Born charges with their ground state (9 atoms, 96 k-points, further k-points of its own for the field's response): 13 s on 16 vCPUs (AMD EPYC).", "pydefect, finite-size charge corrections, 4 runs: 2 to 4 s each on 4 vCPUs (AMD EPYC), summing to 11 s."]}}